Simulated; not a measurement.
{"formula": "Sr2Sb2O2S3", "space_group": "C2/m", "property": "elastic stiffness", "method": {"name": "r²SCAN, from the stresses under strains of about 1% with the atoms relaxed, at 0 K", "program": "dft", "known_error": "In our tests of r²SCAN on semiconductors and insulators without moments, the bulk modulus was typically 6% from the measured one (167 crystals), and the shear modulus 4%, mostly too high (57)."}, "notes": ["The constants are the independent ones, in Voigt's notation, with x along a and y in the plane of a and b.", "The first three moduli are a polycrystal's, as Hill's means of Reuss's and Voigt's bounds, and they give the sound speeds and the Debye temperature. The hydrostatic bulk modulus is a single crystal's, in the limit of zero pressure. The minimum conductivity is Cahill's estimate of what vibrations alone would carry in the same solid fully disordered, at high temperature, and isn't the crystal's.", "An elastically stable crystal can still have unstable vibrations.", "The values leave out spin–orbit coupling.", "The remaining notes are on the crystal's structure and ground state.", "The gap in r²SCAN is typically 20 to 30% too narrow, by our tests."], "structure": {"cell": {"a": 13.006, "b": 3.904, "c": 9.479, "beta": 124.6}, "sites": [["Sr", "4i", 0.0933, 0, 0.3881], ["Sb", "4i", 0.3079, 0, 0.8576], ["O", "4i", 0.3151, 0, 0.6581], ["S", "2a", 0, 0, 0], ["S", "4i", 0.3661, 0, 0.2988]], "relaxed_in": "r²SCAN", "starting_structure": "a calculated one, made by putting other elements into a structure from the Materials Project or the Crystallography Open Database and relaxing it with the learned potential PET-OMat"}, "values": {"bulk_modulus_GPa": 48.3, "shear_modulus_GPa": 24.2, "young_modulus_GPa": 62.2, "poisson_ratio": 0.29, "elastically_stable": true, "elastic_constants_GPa": {"C11": 74.7, "C12": 34.2, "C13": 29.4, "C22": 113, "C23": 23.3, "C33": 88.1, "C44": 15.6, "C55": 35.0, "C66": 16.4, "C15": 7.6, "C25": 9.5, "C35": 10.9, "C46": -0.8}, "density_g_per_cm3": 4.58, "hydrostatic_bulk_modulus_GPa": 46.6, "bulk_modulus_bounds_GPa": [46.6, 50.0], "shear_modulus_bounds_GPa": [22.4, 26.0], "universal_anisotropy_index": 0.88, "bulk_over_shear_modulus": 1.99, "young_moduli_along_x_y_z_GPa": [58.2, 95.7, 74.0], "linear_compressibilities_along_x_y_z_per_TPa": [8.54, 5.11, 7.86], "longitudinal_sound_speed_km_per_s": 4.19, "transverse_sound_speed_km_per_s": 2.3, "mean_sound_speed_km_per_s": 2.56, "debye_temperature_K": 272, "minimum_lattice_thermal_conductivity_W_per_m_K": 0.62}, "ground_state": {"method": "r²SCAN", "program": "dft", "energy_above_hull_meV_per_atom": 5, "magnetic_order": "none"}, "run_times": {"this_property": ["r²SCAN relaxation in a fixed cell for the elastic constants, 9 runs (9 atoms, 108 k-points): from 8 s (3 steps) to 22 s (7 steps) on 16 vCPUs (AMD EPYC), summing to 2.2 min."]}}